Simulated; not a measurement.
{"formula": "BaO", "space_group": "Fm-3m", "property": "the volume at which its energy is least, and the bulk modulus", "method": {"name": "AFQMC on the volume, starting from the crystal as relaxed in r²SCAN", "program": "Our DFT code; VASP 6.6.1", "by_quantity": ["bulk modulus: AFQMC, under hydrostatic pressure; in a supercell of 8 atoms, carried to the infinite crystal by the RPA", "volume: AFQMC; in a supercell of 8 atoms, carried to the infinite crystal by the RPA"], "in_general": "Auxiliary-field quantum Monte Carlo (AFQMC), without a constraint, in a supercell of up to 168 electrons, carried to the infinite crystal by Hartree–Fock and the random-phase approximation (RPA). It takes three volumes, without vibrations. For twelve simple crystals its volumes lay 0.9% above the measurements in Goldzak et al. (2022) on average, and r²SCAN's 1.2%. Its bulk moduli missed by 2% (at most 8%), and r²SCAN's by 3%. Our DFT code does the random walk, with harder atomic datasets than a ground state's, at their own cutoff. VASP gives Hartree–Fock and the RPA. Our own scripts choose the supercells, extrapolate in the basis and the k-mesh, and add the parts.", "caveats": ["Our DFT code calculated the energy by auxiliary-field quantum Monte Carlo (AFQMC) at 19.27, 21.30 and 23.54 Å³ per atom, in a supercell of 8 atoms at one k-point, with a basis made from PBEsol's orbitals. VASP carried it to the infinite crystal by the random-phase approximation (RPA) on Hartree–Fock orbitals.", "The errors are judged from the walk's noise, and from our tests on other crystals against measurements and in larger supercells."]}, "notes": ["Our DFT code calculated the energy by auxiliary-field quantum Monte Carlo (AFQMC) at 19.27, 21.30 and 23.54 Å³ per atom, in a supercell of 8 atoms at one k-point, with a basis made from PBEsol's orbitals. VASP carried it to the infinite crystal by the random-phase approximation (RPA) on Hartree–Fock orbitals.", "The errors are judged from the walk's noise, and from our tests on other crystals against measurements and in larger supercells. The curve's shape is r²SCAN's: the volume takes only its slope from AFQMC, and the bulk modulus its curvature too."], "values": {"volume_by_AFQMC_in_Å³_per_atom": 21.18, "correction_by_AFQMC_to_the_volume_in_%": -0.6, "bulk_modulus_by_AFQMC_in_GPa": 78}, "structure": {"cell": {"a": 5.544}, "sites": [["Ba", "4a", 0, 0, 0], ["O", "4b", 0.5, 0.5, 0.5]], "relaxed_in": "r²SCAN", "starting_structure": "a measured one from the Crystallography Open Database"}, "notes_on_the_results": {"notes": ["Volume by AFQMC: 21.18 ± 0.23 Å³ per atom, with the atoms at rest, which is 0.6% smaller than r²SCAN's 21.30. That makes a = 5.534 ± 0.020 Å. The difference is no more than the error, so it doesn't settle which volume is the larger.", "Bulk modulus by AFQMC: 78 ± 6 GPa, at that volume. On the same path r²SCAN gives 76 GPa, at its own volume.", "From the smallest volume to the largest, AFQMC's energy changes by 3 meV per atom, and r²SCAN's by −9. Of AFQMC's, Hartree–Fock gives −112, the RPA's correlation 130 and the walk −16.", "Found in the same way, and set against r²SCAN's, the volume with Hartree–Fock alone is over 5% larger, and with the RPA on Hartree–Fock orbitals it is about 1% smaller."], "on_the_method": {"uncertainty_of_the_calculation": {"bulk modulus": "6.0 GPa", "volume": "0.23 Å³ per atom"}}}, "run_times": {"this_calculation": ["Our DFT code, PBEsol ground state (2 atoms, 80 k-points): 2 s on 4 vCPUs (Intel Xeon).", "Our DFT code, r²SCAN relaxation in a fixed cell, 3 runs (2 atoms, 1,024 k-points, 1 step): 2 to 4 s each on 4 vCPUs (Intel Xeon), summing to 8 s.", "Our DFT code, free-projection AFQMC energy with its PBEsol orbitals, 3 runs (8 atoms, 1 k-point, 56 correlated electrons, 182 orbitals): from 4.4 min (statistical error of 0.9 meV per atom) to 6.4 min (statistical error of 1.1 meV per atom) on 32 vCPUs (Intel Xeon), summing to 15 min."]}}